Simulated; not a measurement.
{"series": "Ions by the loss of Cl from MoOₙCl(NH2), in the gas", "what_changes": "the number of O ligands, n", "about": "These values are gathered from the members' own records, and the series may have further members that aren't given here. A pair of members is compared in the methods that have both. The methods disagree on it if two put it in opposite orders, each by more than any stated margin, and it's otherwise too close to tell if one is within that margin. Signs are counted likewise. A percentage is null where the mean size is within the margin. Agreement between methods doesn't show that they're right.", "quantities": [{"quantity": "the threshold at 0 K of dissociative attachment, with the electron on what is lost, in eV", "methods_and_checks": ["A threshold is the least energy that an electron has to bring for the parts at rest, with no barrier or resonance calculated, and a negative one means that the step gives out energy. Single points in PySCF, in a triple-zeta basis with diffuse functions (quadruple zeta for CCSD(T)), on ωB97X-D3(BJ) structures, with a shared spin–orbit shift and, unless the value is vertical, zero-point energy. A member may never have been made. Each ion has the lowest form that any start reached. Other isomers weren't searched for, and may lie lower. Thresholds of attachment aren't checked against measurements."], "members": [{"member": "e⁻ + MoCl(NH2) → Mo(NH2) + Cl⁻", "note": "Mo(NH2) keeps 1 imaginary mode, of up to 197i cm⁻¹, which pushing the atoms that way didn't remove.", "ωB97M-V": 0.87, "PBE0-D3(BJ)": 0.9, "r²SCAN-D4": 0.89, "B2GP-PLYP-D3(BJ)": 0.99, "CCSD(T)": 0.95}, {"member": "e⁻ + MoOCl(NH2) → MoO(NH2) + Cl⁻", "note": "The singlet of MoOCl(NH2) lies too close to its triplet to be sure of its spin.", "ωB97M-V": 0.87, "PBE0-D3(BJ)": 0.88, "r²SCAN-D4": 0.88, "B2GP-PLYP-D3(BJ)": 0.95, "CCSD(T)": 0.86}, {"member": "e⁻ + MoO2Cl(NH2) → MoO2(NH2) + Cl⁻", "ωB97M-V": 0.61, "PBE0-D3(BJ)": 0.76, "r²SCAN-D4": 0.86, "B2GP-PLYP-D3(BJ)": 0.92, "CCSD(T)": 0.74}], "agreement": {"margin": 0.05, "all methods": {"on_each_member's_sign": {"agree": 3, "disagree": 0}, "on_each_pair's_order": {"agree": 0, "disagree": 0, "too_close_to_tell": 3}}, "PBE0-D3(BJ) against ωB97M-V": {"on_each_member's_sign": {"agree": 3, "disagree": 0}, "on_each_pair's_order": {"agree": 2, "disagree": 0, "too_close_to_tell": 1}, "mean_difference": 0.0633, "mean_absolute_difference_as_percent_of_the_mean_size": 8.1, "mean_absolute_difference_in_changes_between_members_as_percent_of_their_mean_size": 53.8}, "r²SCAN-D4 against ωB97M-V": {"on_each_member's_sign": {"agree": 3, "disagree": 0}, "on_each_pair's_order": {"agree": 0, "disagree": 0, "too_close_to_tell": 3}, "mean_difference": 0.0933, "mean_absolute_difference_as_percent_of_the_mean_size": 11.9, "mean_absolute_difference_in_changes_between_members_as_percent_of_their_mean_size": 92.3}, "B2GP-PLYP-D3(BJ) against ωB97M-V": {"on_each_member's_sign": {"agree": 3, "disagree": 0}, "on_each_pair's_order": {"agree": 1, "disagree": 0, "too_close_to_tell": 2}, "mean_difference": 0.17, "mean_absolute_difference_as_percent_of_the_mean_size": 21.7, "mean_absolute_difference_in_changes_between_members_as_percent_of_their_mean_size": 88.5}, "CCSD(T) against ωB97M-V": {"on_each_member's_sign": {"agree": 3, "disagree": 0}, "on_each_pair's_order": {"agree": 2, "disagree": 0, "too_close_to_tell": 1}, "mean_difference": 0.0667, "mean_absolute_difference_as_percent_of_the_mean_size": 9.4, "mean_absolute_difference_in_changes_between_members_as_percent_of_their_mean_size": 53.8}}}, {"quantity": "the threshold at 0 K of dissociative ionisation, in eV", "methods_and_checks": ["A threshold is the least energy that an electron has to bring for the parts at rest, with no barrier or resonance calculated, and a negative one means that the step gives out energy. Single points in PySCF, in a triple-zeta basis with diffuse functions (quadruple zeta for CCSD(T)), on ωB97X-D3(BJ) structures, with a shared spin–orbit shift and, unless the value is vertical, zero-point energy. A member may never have been made. Each ion has the lowest form that any start reached. Other isomers weren't searched for, and may lie lower. The check that follows covers only the members that are marked as within it. On 16 measured thresholds of dissociative ionisation (of halomethanes, three hydrides and three carbonyls), ωB97M-V is off by a mean of 0.25 eV (2.1%), which passes the limit of 3% that was set beforehand, as do its trends."], "members": [{"member": "e⁻ + MoCl(NH2) → Mo(NH2)⁺ + Cl + 2 e⁻", "ωB97M-V": 11.2, "PBE0-D3(BJ)": 11.19, "r²SCAN-D4": 11.24, "B2GP-PLYP-D3(BJ)": 11.22, "CCSD(T)": 11.18}, {"member": "e⁻ + MoOCl(NH2) → MoO(NH2)⁺ + Cl + 2 e⁻", "note": "The singlet of MoOCl(NH2) lies too close to its triplet to be sure of its spin.", "ωB97M-V": 11.99, "PBE0-D3(BJ)": 12.04, "r²SCAN-D4": 12.18, "B2GP-PLYP-D3(BJ)": 11.98, "CCSD(T)": 12.05}, {"member": "e⁻ + MoO2Cl(NH2) → MoO2(NH2)⁺ + Cl + 2 e⁻", "ωB97M-V": 12.81, "PBE0-D3(BJ)": 12.81, "r²SCAN-D4": 12.86, "B2GP-PLYP-D3(BJ)": 12.68, "CCSD(T)": 12.73}], "agreement": {"margin": 0.05, "all methods": {"on_each_member's_sign": {"agree": 3, "disagree": 0}, "on_each_pair's_order": {"agree": 3, "disagree": 0}}, "PBE0-D3(BJ) against ωB97M-V": {"on_each_member's_sign": {"agree": 3, "disagree": 0}, "on_each_pair's_order": {"agree": 3, "disagree": 0}, "mean_difference": 0.0133, "mean_absolute_difference_as_percent_of_the_mean_size": 0.2, "mean_absolute_difference_in_changes_between_members_as_percent_of_their_mean_size": 3.7}, "r²SCAN-D4 against ωB97M-V": {"on_each_member's_sign": {"agree": 3, "disagree": 0}, "on_each_pair's_order": {"agree": 3, "disagree": 0}, "mean_difference": 0.0933, "mean_absolute_difference_as_percent_of_the_mean_size": 0.8, "mean_absolute_difference_in_changes_between_members_as_percent_of_their_mean_size": 9.3}, "B2GP-PLYP-D3(BJ) against ωB97M-V": {"on_each_member's_sign": {"agree": 3, "disagree": 0}, "on_each_pair's_order": {"agree": 3, "disagree": 0}, "mean_difference": -0.04, "mean_absolute_difference_as_percent_of_the_mean_size": 0.4, "mean_absolute_difference_in_changes_between_members_as_percent_of_their_mean_size": 9.3}, "CCSD(T) against ωB97M-V": {"on_each_member's_sign": {"agree": 3, "disagree": 0}, "on_each_pair's_order": {"agree": 3, "disagree": 0}, "mean_difference": -0.0133, "mean_absolute_difference_as_percent_of_the_mean_size": 0.4, "mean_absolute_difference_in_changes_between_members_as_percent_of_their_mean_size": 8.7}}}, {"quantity": "the threshold at 0 K of dissociative attachment, with the electron on what remains, in eV", "methods_and_checks": ["A threshold is the least energy that an electron has to bring for the parts at rest, with no barrier or resonance calculated, and a negative one means that the step gives out energy. Single points in PySCF, in a triple-zeta basis with diffuse functions (quadruple zeta for CCSD(T)), on ωB97X-D3(BJ) structures, with a shared spin–orbit shift and, unless the value is vertical, zero-point energy. A member may never have been made. Each ion has the lowest form that any start reached. Other isomers weren't searched for, and may lie lower. Thresholds of attachment aren't checked against measurements."], "members": [{"member": "e⁻ + MoCl(NH2) → Mo(NH2)⁻ + Cl", "ωB97M-V": 3.84, "PBE0-D3(BJ)": 4.02, "r²SCAN-D4": 4.06, "B2GP-PLYP-D3(BJ)": 3.98, "CCSD(T)": 3.78}, {"member": "e⁻ + MoOCl(NH2) → MoO(NH2)⁻ + Cl", "note": "The singlet of MoOCl(NH2) lies too close to its triplet to be sure of its spin. In the reference determinant of B2GP-PLYP-D3(BJ), MoO(NH2)⁻ is a mixture of spins (⟨S²⟩ is 2.26, against 2.00 for a pure triplet), which makes B2GP-PLYP-D3(BJ) less sure.", "ωB97M-V": 3.51, "PBE0-D3(BJ)": 3.69, "r²SCAN-D4": 3.8, "B2GP-PLYP-D3(BJ)": 3.64, "CCSD(T)": 3.43}, {"member": "e⁻ + MoO2Cl(NH2) → MoO2(NH2)⁻ + Cl", "ωB97M-V": 2.49, "PBE0-D3(BJ)": 2.8, "r²SCAN-D4": 3.04, "B2GP-PLYP-D3(BJ)": 2.89, "CCSD(T)": 2.58}], "agreement": {"margin": 0.05, "all methods": {"on_each_member's_sign": {"agree": 3, "disagree": 0}, "on_each_pair's_order": {"agree": 3, "disagree": 0}}, "PBE0-D3(BJ) against ωB97M-V": {"on_each_member's_sign": {"agree": 3, "disagree": 0}, "on_each_pair's_order": {"agree": 3, "disagree": 0}, "mean_difference": 0.223, "mean_absolute_difference_as_percent_of_the_mean_size": 6.8, "mean_absolute_difference_in_changes_between_members_as_percent_of_their_mean_size": 9.6}, "r²SCAN-D4 against ωB97M-V": {"on_each_member's_sign": {"agree": 3, "disagree": 0}, "on_each_pair's_order": {"agree": 3, "disagree": 0}, "mean_difference": 0.353, "mean_absolute_difference_as_percent_of_the_mean_size": 10.8, "mean_absolute_difference_in_changes_between_members_as_percent_of_their_mean_size": 24.4}, "B2GP-PLYP-D3(BJ) against ωB97M-V": {"on_each_member's_sign": {"agree": 3, "disagree": 0}, "on_each_pair's_order": {"agree": 3, "disagree": 0}, "mean_difference": 0.223, "mean_absolute_difference_as_percent_of_the_mean_size": 6.8, "mean_absolute_difference_in_changes_between_members_as_percent_of_their_mean_size": 20.0}, "CCSD(T) against ωB97M-V": {"on_each_member's_sign": {"agree": 3, "disagree": 0}, "on_each_pair's_order": {"agree": 3, "disagree": 0}, "mean_difference": -0.0167, "mean_absolute_difference_as_percent_of_the_mean_size": 2.3, "mean_absolute_difference_in_changes_between_members_as_percent_of_their_mean_size": 12.6}}}]}